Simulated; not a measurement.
{"formula": "Zn2Si2SbAs3", "space_group": "C2", "property": "point defect", "of": {"defect": "Al on Zn's site"}, "method": {"name": "r²SCAN supercell at one k-point, searched from several starting structures in PBEsol, corrected for its size, and set against HSE06's band edges", "program": "VASP 6.6.1, with our DFT code for the band edges and the permittivity, and pydefect 0.10.1 for the correction"}, "notes": ["Charges from +1 to −1 were calculated, in a supercell of 48 atoms whose images lie 10.6 Å apart. There, at one mean-value k-point, away from Γ, VASP relaxed twelve defect structures with PBEsol, and then, with r²SCAN, the best at each charge that the defect held. A relaxation stops, often at its first step in the second functional, once it is predicted to gain under 4 meV more in the first or 8 meV in the second, and that gain is counted. One that runs out of steps may have up to 50 meV left. The size correction (after Kumagai and Oba) uses a static permittivity of 13.1 to 13.9 by axis.", "Only the nearest neighbours are listed, so longer bonds may be left out."], "caution": "Some of these results are doubtful; see the notes after them.", "structure": {"cell": {"a": 12.498, "b": 5.71, "c": 5.738, "beta": 116.67}, "sites": [["Zn", "4c", 0.1306, 0, 0.8673], ["Si", "4c", 0.1291, 0.5255, 0.3906], ["Sb", "2a", 0, 0.2702, 0], ["As", "2b", 0, 0.755, 0.5], ["As", "4c", 0.2499, 0.2658, 0.7359]], "relaxed_in": "r²SCAN", "starting_structure": "a calculated one, made by putting other elements into a structure from the Materials Project or the Crystallography Open Database and relaxing it with the learned potential PET-OMat"}, "values": {"host_band_gap_eV": 1.38, "stable_charges": [1, 0], "transition_levels": [{"charges": "+1/0", "above_valence_band_eV": 1.37, "below_conduction_band_eV": 0.01, "kind": "shallow donor"}], "formation_energy_with_fermi_level_at_valence_band_top_eV": {"+1": 0.01, "0": 1.38, "-1": 2.96}, "formation_energy_with_fermi_level_in_mid_gap_eV": 0.7, "growth_for_these_energies": {"favours_the_defect": "most", "chemical_potentials_from_elements_at_0_K_eV": {"Al": -0.84, "Zn": -0.29}, "in_equilibrium_with": ["the phases into which the crystal would decompose, in its place", "elemental Sb", "elemental Si", "solid ZnSb₂ (structure by analogy)", "solid ZnSiAs₂ from the Materials Project", "solid AlAs from the Materials Project"]}}, "ground_state": {"method": "r²SCAN", "program": "our DFT code", "energy_above_hull_meV_per_atom": 32, "magnetic_order": "none"}, "notes_on_the_results": {"notes": ["Aligned by the mean electrostatic potential, HSE06's valence-band top lies 0.21 eV below r²SCAN's, and its conduction-band bottom 0.15 eV above r²SCAN's, whose gap is 1.02 eV with the supercell's settings. These values leave out spin–orbit coupling, which narrows the ground state's gap by 0.09 eV. Unless it is said below, a deep level stays put while those edges move, so its depth changes by that edge's shift.", "The level (+1/0) is shallow: no deeper state of its electron was found by a search that began in PBEsol, and a hydrogen-like model with a calculated band mass of 0.18 free-electron masses binds it by roughly 0.013 eV. No negative state was found to be stable in the gap (though the crossing (+1/−1) lies only 0.09 eV inside the conduction band).", "At a charge of +1, it has 3 As at 2.48 to 2.52 Å and 1 Sb at 2.66 Å, where Zn had 3 As at 2.44 to 2.48 Å and 1 Sb at 2.60 Å.", "At a charge of −1 it or the atoms near it can rearrange, but the best such structure that was found misses being stable by 0.20 eV where it comes nearest: it has 3 As at 2.48 to 2.51 Å, 1 Si at 2.59 Å and 1 Sb at 2.87 Å, where Zn had 3 As at 2.44 to 2.48 Å and 1 Sb at 2.60 Å, and lies 0.5 Å off the site, and one Si atom has moved 0.9 Å towards the defect's site.", "These energies put the crystal 32 meV per atom above its competing phases of other formulas, so it is taken as level with them, which narrows the chemical potentials' range or fixes them.", "The remaining notes are on the crystal's structure and ground state.", "Without spin–orbit coupling, a narrow gap in r²SCAN of a compound of Sb, Te, Hg or Tl can be too wide as well as too narrow."], "on_the_method": {"known_error": "Twenty donors' levels were 0.15 eV from measured ones on average, but the seven deeper than 0.1 eV were 0.4 off and the worst 1.4; formation energies were 0.5 eV off for Schottky and Frenkel pairs, nearly all in halides, and a like calculation of neutral oxygen vacancies was 0.8 eV off."}}, "run_times": {"this_property": ["Our DFT code, r²SCAN single point (8 atoms, 48 k-points): 6 s on 4 vCPUs (AMD EPYC 9R45).", "Our DFT code, HSE06 single point with band energies (8 atoms, 75 k-points, bands at 2 k-points): 1.7 min on 16 vCPUs (AMD EPYC).", "Our DFT code, r²SCAN single point with band energies (8 atoms, 5×5×5 k-mesh, bands at 4 k-points): 13 s on 4 vCPUs (Intel Xeon 6975P-C).", "Our DFT code, r²SCAN DFPT Γ-point phonons, permittivity and Born charges with their ground state (8 atoms, 128 k-points, 432-point k-mesh for the density and further k-points of its own for the field's response): 4.8 min on 16 vCPUs (AMD EPYC).", "pydefect, finite-size charge corrections, 11 runs: 2 to 3 s each on 4 vCPUs, summing to 32 s.", "Its runs, timed or not, include those on the perfect crystal, and any on an element, but not those behind its hull of competing phases."]}}